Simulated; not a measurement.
{"formula": "SnV2(P2O7)2", "space_group": "P1", "property": "magnetic ground state among collinear orders", "method": {"name": "r²SCAN+U (U = 1 eV on V)", "program": "dft", "known_error": "On oxides and halides with a U in our tests, it told rightly whether a magnet has a net moment or is an antiferromagnet in 158 of 184, missed measured ordered moments by 0.3 μB on average, and gave an order to 10 of 11 that really have none. Its competing phases and elements may have used one too. Put on one zero, their energies agreed within 0.13 meV per atom in nine of ten, but about one magnetic run in fifty ended in another state."}, "notes": ["The moments are spins alone, and a site's is that within a sphere whose radius is about 0.4 of its atom's shortest bond.", "A label such as V1 counts that element's sites, in the structure's order.", "The values with spin–orbit coupling rest on a further run, with no atom moved and the spins started along c. All the others leave it out.", "In our tests on oxides, the gap in r²SCAN with a U missed measured ones by 0.5 eV on average, and was about as often too wide as too narrow."], "caution": "Some of these results are doubtful; see the notes after them.", "values": {"magnetic_order": "ferromagnetic", "kind_of_order_is_decided_in_this_method": false, "net_moment_μB_per_formula_unit": 4.0, "magnetisation_T": 0.18, "site_moments_μB": {"V1": 1.53, "V2": 1.54}, "with_spin_orbit": {"sizes_of_spin_moments_μB": {"V": 1.53}, "net_spin_moment_μB_per_formula_unit": 4.0}, "without_it_on_the_same_k_points": {"sizes_of_spin_moments_μB": {"V": 1.53}, "net_spin_moment_μB_per_formula_unit": 4.0}, "list_of_orders": [{"order": "spins opposed in none of the V1–V1 pairs at 4.83 Å, all of the V1–V2 pairs at 5.27 Å, all at 5.41 Å and none at 5.49 Å", "energy_meV_per_magnetic_atom": -0.2}, {"order": "parallel spins", "energy_meV_per_magnetic_atom": 0}, {"order": "spins opposed in none of the V1–V1 pairs at 4.83 Å, all of the V1–V2 pairs at 5.27 Å, none at 5.41 Å and none at 5.49 Å", "energy_meV_per_magnetic_atom": 0.2}, {"order": "spins opposed in all of the V1–V1 pairs at 4.83 Å, all of the V1–V2 pairs at 5.27 Å, all at 5.41 Å and none at 5.49 Å", "energy_meV_per_magnetic_atom": 0.5}]}, "structure": {"cell": {"a": 4.834, "b": 7.132, "c": 7.91, "alpha": 89.75, "beta": 86.56, "gamma": 74.26}, "sites": [["Sn", "1a", 0.0287, -0.0023, -0.0065], ["V", "1a", 0.1005, 0.9628, 0.5087], ["V", "1a", 0.595, 0.4747, 0.0115], ["P", "1a", 0.0837, 0.5801, 0.7632], ["P", "1a", 0.1197, 0.3499, 0.2617], ["P", "1a", 0.4781, 0.1932, 0.7146], ["P", "1a", 0.7207, 0.7398, 0.3056], ["O", "1a", 0.0185, 0.7581, 0.6554], ["O", "1a", 0.1777, 0.1747, 0.3723], ["O", "1a", 0.2318, 0.6178, 0.9211], ["O", "1a", 0.2618, 0.0702, 0.7256], ["O", "1a", 0.3114, 0.4086, 0.6598], ["O", "1a", 0.389, 0.4107, 0.2142], ["O", "1a", 0.4803, 0.7962, 0.441], ["O", "1a", 0.5834, 0.2081, 0.8945], ["O", "1a", 0.6299, 0.7234, 0.1256], ["O", "1a", 0.7154, 0.1274, 0.5808], ["O", "1a", 0.819, 0.5119, 0.8071], ["O", "1a", 0.8959, 0.5236, 0.3615], ["O", "1a", 0.9256, 0.8697, 0.3032], ["O", "1a", 0.9679, 0.3103, 0.1021]], "relaxed_in": "r²SCAN+U (U = 1 eV on V)", "starting_structure": "a guess, made by putting other elements into another crystal's structure, and relaxing or resizing it with learned potentials"}, "ground_state": {"method": "r²SCAN+U", "program": "dft", "energy_above_hull_meV_per_atom": 0}, "notes_on_the_results": {"notes": ["By their coarse meshes of k-points, the list's energies can be several meV off.", "The lowest orders that were compared lie within 1 meV per magnetic atom of each other, so in this method the crystal would order only below about 10 K, if at all, unless other pairs of spins couple more strongly.", "The magnetic order is undecided, since the lowest states are too close to rank with confidence. One of them has opposed spins and no net moment, and the values are for another.", "No state is clearly lower than this one, of those found from 17 collinear starts. The list's distances and energies, per V, are from rougher runs with fewer k-points, on the structure relaxed from parallel spins. With the full k-points, and relaxed only where that promised a gain, the best other state lies 0.2 meV per V lower. That is so slight that parallel spins are shown by convention. The gap depends on the order: in r²SCAN+U and on the same k-points, another state, with opposed spins and no net moment, has a gap that is 0.14 eV wider. The list leaves out further states, from +0.5 up.", "The electrons with a U may settle in several states, and this is the lowest that a search found in this cell."]}}